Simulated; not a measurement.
{"formula": "Er3BeCrS7", "space_group": "P6_3", "property": "band gap and magnetic moments under pressure", "method": {"name": "r²SCAN, from cells of slightly less and more volume with the shape and atoms relaxed, at 0 K", "program": "our DFT code", "known_error": "In our tests of r²SCAN on nine mostly stiff crystals without moments, the gap's dE/d ln V was on average 1.0 eV from the measured one and its dE/dP 7 meV per GPa, though a soft crystal's error per GPa can be many times that, and those tests say nothing of a magnet's slopes; none of those tests used our PAW files with 4f in the core."}, "notes": ["With 4f held in the core, the band edges are those of the other electrons, and the real crystal may have a 4f level between them.", "The remaining notes are on the crystal's structure and ground state.", "Er is calculated as trivalent, with its 4f electrons held in the core, so their moment and levels are left out. Its PAW file is pslibrary's, regenerated with an added f projector that was set by agreement with VASP.", "r²SCAN can choose the wrong magnetic order, or give one to a crystal that really has none."], "caution": "Some of these results are doubtful; see the notes after them.", "structure": {"cell": {"a": 9.484, "c": 5.999}, "sites": [["Er", "6c", 0.1549, 0.3958, 0], ["Be", "2b", "1/3", "2/3", 0.4129], ["Cr", "2a", 0, 0, 0.3344], ["S", "2b", "1/3", "2/3", 0.764], ["S", "6c", 0.099, 0.2291, 0.5907], ["S", "6c", 0.0999, 0.5791, 0.2767]], "relaxed_in": "r²SCAN", "starting_structure": "a calculated one from the Materials Project"}, "values": {"gap_slope_with_pressure_meV_per_GPa": -49.0, "gap_slope_with_log_volume_eV": 2.79, "least_direct_gap_slope_with_log_volume_eV": null, "log_moment_slope_with_log_volume": 0.2, "hydrostatic_bulk_modulus_GPa": 57.0}, "ground_state": {"method": "r²SCAN", "program": "our DFT code", "energy_above_hull_meV_per_atom": 55, "band_gap_eV": 1.46, "magnetic_order_without_4f_moments": "antiferromagnetic"}, "notes_on_the_results": {"notes": ["With 2% less and more volume (steps of 0.02 in ln V), and the shape and atoms relaxed, in the same magnetic order, the pressure changes by +1.27 and −1.01 GPa, which is a bulk modulus of 57.0 GPa. Each 1% of volume changes a by 0.40% and c by 0.20%.", "The r²SCAN gap changes by −53 meV when squeezed and by +59 meV when stretched, so dE/d ln V is 2.79 eV and dE/dP is −49.0 meV per GPa.", "The least direct gap changes by −49 meV when squeezed and by +57 meV when stretched. Those make no single slope. The squeezed side alone gives a dE/d ln V of 2.43 eV and the stretched side 2.84, and neither counts as a result.", "The integral of the spin density's size, which is 0.28 μB per atom, changes by −0.42% when squeezed and by +0.37% when stretched, so d ln m/d ln V is 0.20.", "The remaining notes are on the crystal's structure and ground state.", "Without a U, the gap in r²SCAN of a compound with moments on an open d shell can be several times too narrow."]}, "run_times": {"this_property": ["Our DFT code, r²SCAN relaxation in a fixed cell, 5 runs (24 atoms, 112 k-points, spin-polarised): from 62 s (3 steps) to 1.9 min (5 steps) on 16 vCPUs (AMD EPYC), summing to 7.0 min.", "Our DFT code, r²SCAN single point with band energies, 3 runs (24 atoms, 112 k-points, bands at 41 k-points, spin-polarised): 47 to 55 s each on 16 vCPUs (AMD EPYC), summing to 2.6 min.", "Together these used 2.6 vCPU-hours."]}}